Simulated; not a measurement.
{"fragment": "Ru(tmm)", "formula": "RuC4H6", "abbreviations": {"tmm": "trimethylenemethane, C4H6"}, "face": "CsCl-type RuSi(110)", "about": "Part of a network of reactions for the thermal atomic layer deposition of RuSi on itself. The slab was cut from the crystal at rev-vdW-DF2's lattice (a = 2.931 Å), and is 6.3 Å thick, with its lowest 50% of atoms held and Ru and Si outermost. In rev-vdW-DF2 it had the lowest surface energy of 8 endings of 5 low-index faces that aren't polar, each in its smallest cell, at chemical potentials midway between those of the film's equilibria with its two neighbouring solids. In rev-vdW-DF2's tests of this slab with Cl, CO and an adatom, a finer k-mesh than the energies' moved an energy of adsorption by up to 0.03 eV (1.5%), a wider cell (where the site was the same) by 0.02 eV (1.1%), and more held layers by 0.04 eV (2.2%), where the percentages are of those energies' mean size. The film is taken to be this form of the crystal, though it may grow in another, or be amorphous.", "method": "Plane-wave PAW DFT. rev-vdW-DF2 made the structures and vibrations, from starts that learned potentials proposed, and r²SCAN+rVV10, optB88-vdW and RPBE are single points on those structures. optB88-vdW is close kin to rev-vdW-DF2, so their agreement shows little, and RPBE has no dispersion, so it binds large fragments too weakly. A star marks what is adsorbed. Each fragment is alone in its cell on a clean face, where a film that grows is crowded and rough. Energies are electronic, with no zero-point energy unless they say so. The slab is Ru32Si32, with its lowest 32 atoms held, in a cell of 0.97 nm² by 22.5 Å, with a dipole correction. Its k-mesh is 2×2 shifted for structures and 3×3 for energies, which are extrapolated from a Gaussian smearing of 0.2 eV. Each energy had a search for lower electronic states. rev-vdW-DF2's also tested for a magnet, and the other methods have spin only where it found one. Free molecules and solids were relaxed in rev-vdW-DF2 too, in cells and meshes of their own, and each method has one cutoff for them and the slab. Atoms count as bonded within 1.22 times the sum of their covalent radii plus 0.1 Å, and hollows of different stacking aren't told apart. Wavenumbers are with the slab held still, so by the reduced mass the stretch of a bond to one of its atoms is too low, by up to about half where that atom is much the lighter.", "search": "The learned potential PET-MAD relaxed 112 starts, which were made by docking it at random sites. It then tried 96 changes to the lowest. Another learned potential relaxed 144 more starts. DFT relaxed 5 of the proposed structures.", "known_errors": ["Against 9 binding energies of H, O and small molecules on Ru, Rh and Ir, derived from measurements, the mean absolute error was 0.33 eV (29% of the mean size) in rev-vdW-DF2, 0.49 (43%) in r²SCAN+rVV10, 0.33 (29%) in optB88-vdW and 0.29 (25%) in RPBE. In rev-vdW-DF2, all of them were too strong. RPBE's error is mostly that of NH₃ and two alkanes, which it binds too weakly or not at all. In rev-vdW-DF2, 7 differences between them of over 0.2 eV (0.61 on average) were 25% off, and 100% had the right sign. So rev-vdW-DF2 missed our pass mark (0.2 eV and 25%, with differences under 50% off and 85% right in sign). Trends between faces are barely tested. No measured case had a halogen, a precursor or a large ligand, or was on Mo or a compound.", "In all 26 whole reactions that were checked against tabulated enthalpies (of metal halides, carbonyls and RuO₄), all four methods put the way from the gaseous precursor to the film too far uphill, by a mean 1.6 to 1.9 eV a molecule (47% to 57% of the mean size). Their spread doesn't show this error, and how it's shared among the steps is unknown.", "A random 75 early fragments were searched again, about three times as hard and from another seed. In rev-vdW-DF2 that found a state over 0.1 eV lower (3% of a mean formation energy) in 6 of them, by at most 0.8 eV. The larger ones among them had had about 50 to 65 starts on PET-MAD, where later ones have 112."], "formation_energy_eV": {"reaction": "Ru(solid) + 4 CH4(g) → Ru(tmm)* + 5 H2(g)", "rev-vdW-DF2": 4.47, "r²SCAN+rVV10": 4.8, "optB88-vdW": 4.41, "RPBE": 5.71, "range": "1.30 eV, 27% of their mean size (0.39 eV without RPBE)", "signs": "agree"}, "in_rev-vdW-DF2": {"bonded": "Ru to 2 Ru and 2 Si; C to 1 Ru", "bonds_to_the_slab_Å": {"Ru1–Si(s)": [2.32, 2.32], "Ru1–Ru(s)": [2.48, 2.93], "C9–Ru(s)": [2.27]}, "own_bonds_Å": {"Ru1–C2": 2.2, "Ru1–C5": 2.22, "C2–C5": 1.42, "Ru1–C6": 2.2, "C5–C6": 1.42, "C5–C9": 1.47}, "bader_charge_e": -0.5, "bader_charges_e": {"Ru1": -0.17, "C2": -0.15, "C5": -0.04, "C6": -0.15, "C9": -0.14}, "work_function_eV": {"clean": 5.14, "with_it": 4.51}, "d_band_centre_of_the_bonded_atoms_when_clean_eV": -1.33, "largest_move_of_a_slab_atom_Å": 0.23, "wavenumbers_cm-1": "88 98 100 152 173 197 355 358 368 375 435 635 678 698 726 854 884 916 947 990 1041 1072 1320 1339 1413 1446 1453 2984 3001 3006 3046 3088 3089", "poses_and_their_eV_above_it_on_the_structures_mesh": [["Ru to 2 Ru and 2 Si", -0.04], ["Ru to 2 Ru and 2 Si; C to 1 Ru", 0.0], ["Ru to 2 Ru and 2 Si; C to 1 Ru (×2)", 0.18], ["Ru to 2 Ru and 2 Si; C to 1 Ru (×2)", 0.2], ["Ru to 2 Ru and 2 Si; C to 1 Ru", 0.22]], "structure_Å": "Ru1 0.00 0.00 1.54; C2 -0.12 1.54 3.11; H3 0.54 1.11 3.87; H4 0.07 2.59 2.86; C5 -1.42 1.00 2.92; C6 -1.50 -0.41 3.09; H7 -0.89 -0.89 3.86; H8 -2.43 -0.93 2.84; C9 -2.47 1.76 2.23; H10 -3.47 1.36 2.45; H11 -2.43 2.83 2.46; Si(s) 0.61 1.62 0.00; Si(s) -1.32 -1.11 0.00; Ru(s) -2.04 1.45 0.02; Ru(s) 1.50 -1.06 -0.12"}, "run_times": ["a search for a fragment's poses with the learned potential PET-MAD (75 atoms): 384 s on 16 vCPUs (AMD EPYC).", "relaxations with a learned potential, and not DFT (75 atoms): 20 s on one shared H100.", "rev-vdW-DF2 relaxation of a slab, 6 runs (64 to 75 atoms): 22 to 178 s each on 16 vCPUs (AMD EPYC, Intel Xeon).", "rev-vdW-DF2 single point on a slab, with a search for lower electronic states, 4 runs (64 to 75 atoms): 13 to 159 s each on 16 vCPUs (AMD EPYC, Intel Xeon).", "r²SCAN+rVV10 single point on a slab, with a search for lower electronic states, 2 runs (64 to 75 atoms): 57 to 231 s each on 16 vCPUs (AMD EPYC, Intel Xeon).", "optB88-vdW single point on a slab, with a search for lower electronic states, 2 runs (64 to 75 atoms): 25 to 48 s each on 16 vCPUs (AMD EPYC, Intel Xeon).", "RPBE single point on a slab, with a search for lower electronic states, 2 runs (64 to 75 atoms): 15 to 40 s each on 16 vCPUs (AMD EPYC, Intel Xeon).", "rev-vdW-DF2 force constants of an adsorbate by finite differences in the DFT code, 2 runs (75 atoms): 802 to 1,205 s each on 16 vCPUs (Intel Xeon)."]}